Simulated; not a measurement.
{"material": "amorphous SiO₂/largely crystalline HfO₂ with an oxide layer of 50% Li and 50% Sc", "family": "dipole layers between amorphous silica and largely crystalline hafnia", "design": {"dopant": "Sc", "codopant": "Li", "share": 50}, "added_cations_1e14_per_cm2": {"Li": 3.63, "Sc": 3.63}, "method": "Learned potentials made this structure. NEP89 quenched the two films, and PET-MAD relaxed them, and then, with every mass set to 25 u, melted the middle of the stack at 5000 K, held it at 3200 K for 4.5 ps, cooled it to 1400 K in 9 ps and then to 100 K, and relaxed it. r²SCAN at 500 eV (PAW, Γ point, dipole correction) then relaxed it for up to 12 steps, towards 0.12 eV/Å. Atoms tagged 0 stayed where the potentials put them, and those tagged 2 moved as one body. The undoped stacks' and crystalline oxides' values were calculated beforehand in the DFT code, with the same PAW files. A threshold shift is the vacuum step of a blank, which is the same stack with a layer of HfO₂, less this stack's.", "check_against_measurements": "This method missed its check: for six elements, differences between mean shifts were 0.32 V off, where 0.25 was allowed and predicting no change gives 0.44. That supports a large change's direction, and not its size. The other quantities are unchecked. No measured shift was compared for Li. Measured with Sc alone, in other stacks: −0.05 V for a whole film of its oxide, with fixed charge taken out (Adachi et al., ECS Transactions 11(4), 157, 2007).", "limits": "There is no silicon channel, gate metal or fixed charge, and the layer was put at the interface by hand. The potentials have no explicit long-range electrostatics. PET-MAD's energies favour large dipoles more than r²SCAN's do, so it probably exaggerates differences between layers. The slab's free faces can set its gap. The melt's height is fixed by an assumed volume for each oxide, which the added thickness mostly repeats.", "note": "This is one small glass. Its step scatters from glass to glass by 0.6 to 1.2 V, depending on the layer, so only the mean of many is a prediction. A state's shares are as the DFT code divides it among the atoms, and another division would give other shares.", "zero_of_the_shifts": "The blank only adds HfO₂ to HfO₂, which should shift nothing, yet its vacuum step lies 0.26 ± 0.05 V from that of the stack with no layer, for an unknown cause. So the zero of these shifts is unsure by about that much, and those from the blank were mostly more negative than the measured ones.", "threshold_shift_of_all_cells_V": {"mean": -0.654, "standard_error": 0.082, "cells": 128, "mean_from_the_stack_with_no_layer": -0.389}, "r2SCAN": {"vacuum_step_hafnia_less_silica_eV": -1.882, "slab_gap_eV": 3.33, "highest_filled_state_shares": {"O": 0.94, "Si": 0.04, "Hf": 0.0, "Li": 0.02, "Sc": 0.0}, "lowest_empty_state_shares": {"O": 0.45, "Si": 0.0, "Hf": 0.54, "Li": 0.0, "Sc": 0.01}, "threshold_shift_V": 0.875, "largest_force_left_eV_per_angstrom": 0.092, "dopants": {"Li": {"effective_coordination_number": 2.9, "oxygen_bond_angstrom": 1.983, "share_of_its_oxygens_on_Si": 0.9, "share_of_its_oxygens_on_Hf": 0.4}, "Sc": {"effective_coordination_number": 4.49, "oxygen_bond_angstrom": 2.055, "share_of_its_oxygens_on_Si": 0.44, "share_of_its_oxygens_on_Hf": 0.62}}, "Si_O_Si_bridges": 38, "oxygens_on_one_Si": 20, "O_O_bonds": 0}, "structure_from_the_learned_potentials": {"cell_angstrom": [10.5, 10.5, 28.0], "elements": "O Si O Si O O O O O O Si O Si O O O O Si O Si O O O Si O O Si O O O O Si Si Si O O Si O Si O O O O O O O Si Si Si O Si O Si Si O Si O O O O Si O Si Si O O O O O O Si O O Hf O O Hf Hf Hf Hf O Hf O O Hf O Hf Hf Hf Hf O Hf O O O Hf O O Hf Hf O O O O O O O O O O O Hf Hf O O O O O Hf O Hf Hf O Hf Hf O O O Hf O O O O O O O Hf O O O O O O O Li O O O O Sc Li O Sc Li O Sc O O Li Sc", "tags": "0111001110100100101001000110011000001110001100011101000001111011111110112112122221121222211112211221122221221212112122212112111222211211111212111111111111111111", "positions_angstrom": [[3.092, 1.121, 7.57], [10.382, 9.941, 10.032], [5.207, 5.564, 9.935], [4.646, 9.029, 14.096], [2.183, 6.984, 5.779], [3.866, 6.94, 7.819], [1.885, 2.292, 9.544], [6.29, 7.151, 16.998], [2.821, 0.907, 11.609], [9.058, 6.115, 8.488], [3.607, 9.977, 11.396], [5.565, 9.463, 7.412], [1.804, 0.98, 8.535], [7.001, 9.111, 9.599], [3.583, 2.873, 5.756], [0.832, 9.074, 6.417], [6.892, 1.242, 9.543], [8.568, 6.41, 6.978], [1.452, 10.226, 9.517], [7.041, 9.083, 7.973], [3.903, 4.361, 8.053], [8.982, 7.351, 16.788], [1.005, 6.893, 8.09], [4.42, 4.039, 6.539], [9.868, 6.897, 6.088], [2.75, 8.613, 11.286], [1.975, 9.866, 15.427], [9.535, 0.22, 5.409], [8.294, 2.97, 8.039], [1.528, 3.271, 11.951], [4.756, 10.32, 10.262], [8.001, 0.454, 5.942], [0.483, 0.132, 6.144], [3.167, 1.306, 5.965], [6.786, 10.088, 5.204], [8.024, 4.979, 6.355], [5.142, 4.379, 11.087], [5.761, 9.989, 14.789], [7.852, 3.468, 11.639], [7.524, 7.674, 7.22], [7.779, 2.079, 5.763], [0.487, 0.898, 7.591], [8.472, 4.921, 11.95], [7.536, 2.616, 13.035], [7.997, 10.326, 7.471], [5.934, 3.531, 6.745], [3.774, 6.914, 6.175], [8.384, 1.884, 9.324], [2.578, 2.406, 11.047], [9.846, 8.565, 9.249], [7.532, 3.424, 6.687], [8.456, 7.602, 12.773], [3.947, 5.738, 8.926], [5.308, 9.598, 5.815], [4.627, 8.132, 5.463], [0.841, 7.464, 6.566], [4.285, 0.281, 5.397], [8.869, 2.769, 10.61], [4.571, 9.745, 12.662], [9.437, 0.664, 9.492], [6.372, 10.452, 10.384], [4.343, 5.45, 5.711], [10.273, 6.999, 9.174], [8.91, 6.102, 12.996], [0.274, 6.366, 10.548], [0.037, 5.966, 13.174], [3.933, 3.286, 10.924], [2.718, 5.78, 9.994], [7.044, 10.438, 11.869], [1.712, 0.873, 5.332], [6.576, 8.464, 17.891], [2.595, 10.07, 16.901], [3.779, 3.293, 20.789], [7.186, 0.511, 13.865], [0.023, 5.353, 18.387], [8.98, 8.54, 22.744], [1.833, 4.634, 17.465], [10.277, 3.288, 22.372], [2.365, 8.541, 21.271], [5.029, 3.289, 22.374], [6.5, 10.289, 20.982], [4.655, 3.268, 18.812], [3.123, 9.064, 14.625], [9.029, 6.788, 20.786], [0.426, 2.174, 15.788], [8.98, 1.542, 22.744], [10.276, 6.788, 22.372], [10.278, 10.288, 22.373], [7.614, 1.539, 21.268], [1.11, 4.372, 13.569], [2.614, 8.467, 19.197], [9.159, 3.659, 18.517], [3.284, 3.261, 17.501], [9.029, 10.288, 20.786], [3.731, 8.542, 22.747], [9.382, 9.233, 16.294], [7.218, 1.762, 15.518], [3.73, 5.046, 22.748], [2.364, 5.042, 21.272], [3.818, 6.837, 18.586], [7.61, 8.176, 19.141], [0.921, 5.039, 22.794], [3.73, 1.542, 22.746], [8.98, 5.04, 22.745], [1.252, 6.791, 20.983], [10.187, 8.99, 18.468], [9.03, 3.289, 20.786], [6.173, 8.538, 22.792], [8.01, 5.297, 19.052], [6.502, 3.288, 20.983], [2.647, 5.642, 13.275], [5.028, 10.288, 22.373], [10.41, 0.392, 18.923], [0.399, 2.924, 17.714], [6.172, 1.539, 22.795], [5.18, 7.5, 14.122], [1.251, 3.289, 20.985], [1.251, 10.291, 20.984], [7.615, 5.039, 21.268], [5.967, 4.589, 15.439], [2.364, 1.54, 21.272], [9.39, 7.007, 18.675], [1.927, 1.054, 19.147], [7.614, 8.54, 21.269], [3.506, 10.256, 18.596], [2.609, 5.197, 19.246], [5.024, 1.162, 18.454], [3.779, 10.29, 20.788], [5.028, 6.788, 22.372], [6.5, 6.788, 20.981], [3.78, 6.792, 20.788], [10.074, 0.591, 16.919], [5.15, 5.263, 18.671], [0.922, 8.539, 22.796], [0.621, 8.964, 15.356], [8.6, 1.582, 18.904], [7.74, 3.718, 14.852], [2.931, 6.245, 16.917], [5.048, 8.748, 18.447], [0.922, 1.538, 22.796], [1.617, 3.887, 15.465], [6.172, 5.038, 22.794], [6.527, 3.182, 18.069], [9.891, 3.121, 14.394], [8.348, 8.829, 11.412], [6.486, 3.549, 10.816], [8.484, 4.02, 16.696], [1.589, 0.866, 14.894], [8.651, 9.919, 14.517], [2.011, 6.83, 11.541], [7.14, 7.325, 14.395], [8.183, 5.627, 14.371], [6.885, 1.289, 17.488], [1.157, 4.603, 9.922], [7.335, 9.74, 17.172], [6.665, 5.203, 17.324], [5.221, 4.966, 12.576], [10.167, 9.659, 11.567], [9.92, 9.012, 13.25], [4.529, 5.634, 14.222]]}, "structure_after_r2SCAN": {"cell_angstrom": [10.5, 10.5, 28.0], "elements": "O Si O Si O O O O O O Si O Si O O O O Si O Si O O O Si O O Si O O O O Si Si Si O O Si O Si O O O O O O O Si Si Si O Si O Si Si O Si O O O O Si O Si Si O O O O O O Si O O Hf O O Hf Hf Hf Hf O Hf O O Hf O Hf Hf Hf Hf O Hf O O O Hf O O Hf Hf O O O O O O O O O O O Hf Hf O O O O O Hf O Hf Hf O Hf Hf O O O Hf O O O O O O O Hf O O O O O O O Li O O O O Sc Li O Sc Li O Sc O O Li Sc", "tags": "0111001110100100101001000110011000001110001100011101000001111011111110112112122221121222211112211221122221221212112122212112111222211211111212111111111111111111", "positions_angstrom": [[3.092, 1.121, 7.57], [10.39, 9.956, 9.993], [5.219, 5.604, 9.924], [4.72, 9.176, 14.066], [2.183, 6.984, 5.779], [3.866, 6.94, 7.819], [1.902, 2.304, 9.536], [6.354, 7.477, 16.975], [2.843, 0.982, 11.614], [9.058, 6.115, 8.488], [3.638, 10.061, 11.368], [5.565, 9.463, 7.412], [1.804, 0.98, 8.535], [7.001, 9.157, 9.606], [3.583, 2.873, 5.756], [0.832, 9.074, 6.417], [6.91, 1.302, 9.53], [8.568, 6.41, 6.978], [1.465, 10.223, 9.501], [7.041, 9.083, 7.973], [3.903, 4.361, 8.053], [9.042, 7.652, 16.744], [1.005, 6.893, 8.09], [4.42, 4.039, 6.539], [9.868, 6.897, 6.088], [2.793, 8.695, 11.255], [2.081, 10.118, 15.386], [9.535, 0.22, 5.409], [8.294, 2.97, 8.039], [1.579, 3.397, 11.898], [4.769, 10.413, 10.226], [8.001, 0.454, 5.942], [0.483, 0.132, 6.144], [3.167, 1.306, 5.965], [6.786, 10.088, 5.204], [8.024, 4.979, 6.355], [5.187, 4.427, 11.078], [5.84, 10.151, 14.73], [7.93, 3.578, 11.592], [7.524, 7.674, 7.22], [7.779, 2.079, 5.763], [0.487, 0.898, 7.591], [8.564, 5.029, 11.882], [7.635, 2.764, 13.01], [7.997, 10.326, 7.471], [5.934, 3.531, 6.745], [3.774, 6.914, 6.175], [8.408, 1.917, 9.324], [2.611, 2.473, 11.022], [9.839, 8.592, 9.199], [7.532, 3.424, 6.687], [8.484, 7.718, 12.679], [3.947, 5.738, 8.926], [5.308, 9.598, 5.815], [4.627, 8.132, 5.463], [0.841, 7.464, 6.566], [4.285, 0.281, 5.397], [8.925, 2.827, 10.583], [4.62, 9.831, 12.614], [9.449, 0.691, 9.487], [6.383, 10.522, 10.368], [4.343, 5.45, 5.711], [10.264, 7.02, 9.157], [8.976, 6.233, 12.915], [0.276, 6.424, 10.54], [0.102, 6.126, 13.14], [3.991, 3.321, 10.916], [2.724, 5.792, 9.994], [7.064, 10.547, 11.853], [1.712, 0.873, 5.332], [6.676, 8.794, 17.848], [2.72, 10.4, 16.841], [3.908, 3.648, 20.727], [7.251, 0.69, 13.817], [0.131, 5.679, 18.292], [9.108, 8.895, 22.681], [1.951, 4.952, 17.391], [10.405, 3.644, 22.31], [2.494, 8.896, 21.209], [5.157, 3.644, 22.311], [6.628, 10.644, 20.919], [4.78, 3.602, 18.759], [3.209, 9.26, 14.624], [9.157, 7.143, 20.724], [0.574, 2.429, 15.758], [9.108, 1.897, 22.681], [10.405, 7.143, 22.309], [10.406, 10.643, 22.31], [7.742, 1.894, 21.206], [1.176, 4.532, 13.506], [2.732, 8.808, 19.139], [9.276, 3.991, 18.445], [3.41, 3.597, 17.452], [9.157, 10.643, 20.724], [3.859, 8.897, 22.685], [9.468, 9.526, 16.246], [7.267, 1.973, 15.477], [3.858, 5.401, 22.686], [2.492, 5.397, 21.21], [3.935, 7.169, 18.501], [7.719, 8.512, 19.09], [1.049, 5.394, 22.732], [3.858, 1.897, 22.684], [9.108, 5.396, 22.682], [1.38, 7.146, 20.921], [10.291, 9.304, 18.437], [9.159, 3.644, 20.723], [6.302, 8.893, 22.73], [8.131, 5.635, 18.986], [6.63, 3.644, 20.921], [2.712, 5.798, 13.204], [5.156, 10.643, 22.311], [10.514, 0.709, 18.864], [0.508, 3.234, 17.666], [6.301, 1.894, 22.732], [5.24, 7.642, 14.094], [1.379, 3.644, 20.922], [1.38, 10.646, 20.921], [7.743, 5.394, 21.206], [6.042, 4.824, 15.425], [2.492, 1.896, 21.21], [9.505, 7.33, 18.613], [2.047, 1.397, 19.083], [7.742, 8.895, 21.206], [3.62, 10.6, 18.535], [2.705, 5.553, 19.177], [5.136, 1.503, 18.426], [3.908, 10.646, 20.726], [5.156, 7.144, 22.31], [6.629, 7.144, 20.919], [3.908, 7.147, 20.726], [10.161, 0.889, 16.869], [5.261, 5.593, 18.616], [1.05, 8.895, 22.734], [0.724, 9.223, 15.37], [8.711, 1.911, 18.86], [7.791, 3.911, 14.815], [3.05, 6.553, 16.841], [5.158, 9.106, 18.409], [1.05, 1.894, 22.734], [1.74, 4.143, 15.405], [6.301, 5.393, 22.732], [6.646, 3.51, 18.035], [9.987, 3.32, 14.386], [8.346, 8.905, 11.313], [6.551, 3.633, 10.792], [8.568, 4.288, 16.634], [1.694, 1.108, 14.822], [8.722, 10.101, 14.455], [2.032, 6.928, 11.491], [7.211, 7.502, 14.265], [8.237, 5.794, 14.295], [6.991, 1.608, 17.46], [1.139, 4.647, 9.963], [7.437, 10.062, 17.128], [6.776, 5.525, 17.257], [5.289, 5.006, 12.572], [10.19, 9.672, 11.522], [9.911, 9.111, 13.193], [4.58, 5.778, 14.172]]}, "run_times": ["melt and quench of 2 cells with the learned potential PET-MAD, 64 runs (160 atoms): 2,253 to 5,041 s each on 4 vCPUs (AMD EPYC, Intel Xeon).", "r²SCAN relaxation, 128 runs (160 atoms): 98 to 742 s each on 16 vCPUs (AMD EPYC, Intel Xeon).", "HSE06 single point, 4 runs (160 atoms): 437 to 565 s each on 16 vCPUs (AMD EPYC)."]}